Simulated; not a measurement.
{"formula": "Sr4Ta3VO12", "space_group": "Im-3m", "property": "band gap", "method": {"name": "HSE06, without phonons or spin–orbit coupling", "program": "dft", "known_error": "In our tests HSE06 and r²SCAN disagreed on which magnets are half-metals, as on Co₂MnSi and Co₂FeSi, and we have no test of one spin's gap against measurement."}, "notes": ["HSE06 exaggerates a metal's splitting of the spins, and can make a half-metal of one that really has no such gap, or no moments.", "The calculation keeps the crystal's symmetry, so it could miss a gap that needs orbitals or charges to order, or atoms to pair.", "The remaining notes are on the crystal's structure and ground state.", "r²SCAN+U can choose the wrong magnetic order, or give one to a crystal that really has none."], "caution": "Some of these results are doubtful; see the notes after them.", "structure": {"cell": {"a": 8.031}, "sites": [["Sr", "8c", 0.25, 0.25, 0.25], ["Ta", "6b", 0, 0.5, 0.5], ["V", "2a", 0, 0, 0], ["O", "12d", 0.25, 0, 0.5], ["O", "12e", 0.2564, 0, 0]], "relaxed_in": "r²SCAN+U (U = 1 eV on V)", "starting_structure": "a calculated one from the Alexandria database"}, "values": {"band_gap_eV": 0.0, "gap_of_one_spin_eV": 1.71, "sizes_of_the_largest_moments_within_atomic_spheres_μB": {"V": 1.96}}, "ground_state": {"method": "r²SCAN+U", "program": "dft", "energy_above_hull_meV_per_atom": 35, "band_gap_eV": 0.0, "band_gap_with_spin_orbit_eV": 0.0, "magnetic_order": "ferromagnetic"}, "notes_on_the_results": {"notes": ["Those differ slightly, which adds to the error of any difference between the runs, and can by itself fail a check.", "It is a half-metal in HSE06: the majority spin has a gap of 1.71 eV, with the Fermi level about 1.1 eV above the gap's lower edge.", "In r²SCAN+U it is a half-metal too.", "The remaining notes are on the crystal's structure and ground state.", "The crystal comes out as a metal with its U, which suits insulators: a U favours moments, and an order of charges or orbitals that would open a gap can be missed."]}, "run_times": {"this_property": ["HSE06 single point with band energies, 2 runs (20 atoms, 4×4×4 k-mesh, bands at 1 k-point, spin-polarised): 1.8 to 2.3 min each on 16 vCPUs (AMD EPYC).", "PBEsol+U single point (20 atoms, 16 k-points, spin-polarised): 11 s on 4 vCPUs (AMD EPYC).", "PBEsol+U search for the lowest filling of the orbitals (20 atoms, 16 k-points, spin-polarised, light settings): 3.7 min on 4 vCPUs (AMD EPYC).", "PBEsol+U single point (20 atoms, 16 k-points, spin-polarised): 12 s on 4 vCPUs (AMD EPYC).", "Together these used 81 vCPU-minutes."]}}